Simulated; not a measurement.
{"series": "Al adatoms at steps of Au", "what_changes": "the step", "about": "These values are gathered from the members' own records, and the series may have further members that aren't given here. A pair of members is compared in the methods that have both. The methods disagree on it if two put it in opposite orders, each by more than any stated margin, and it's otherwise too close to tell if one is within that margin. Signs are counted likewise. A percentage is null where the mean size is within the margin. Agreement between methods doesn't show that they're right.", "quantities": [{"quantity": "barrier for hopping along the step's foot, in eV", "methods_and_checks": ["Plane-wave PAW in the DFT code. Sites and paths were searched on a learned potential that was corrected to each member's first method, and were converged in every semilocal one, while any hybrid's values are single points. The steps lie only four to six rows apart, and wider terraces weren't tried. That, the slab's thinness and its k-mesh can each move a small value by a large part of itself. A barrier for hopping is the highest saddle on the lowest route that was found from the adatom's lowest site to a copy of it, less that site's energy. Against 5 measured barriers along steps, r²SCAN+rVV10's median error is 35% (0.27 eV), and against 10 measured Ehrlich–Schwoebel barriers it is 0.15 eV (120% of their mean size), with 0.68 eV the worst. PBEsol's are 39% and 136%, and RPBE's 30% and 98%. Always guessing the median measured value would err by 18% and 0.05 eV (44%), so both miss our marks. It was noticed afterwards that one measured descent probably counts from a trap at the step's brink. Counted so, r²SCAN+rVV10's median error falls to 0.10 eV (85%), which still misses. Real steps have kinks, at which descent can be easier."], "members": [{"member": "a B step (with a triangular microfacet) of Au(111)", "note": "Its own record lists a doubt, and the adatom is only metastable on the surface.", "r²SCAN+rVV10": 0.185, "PBEsol": 0.214, "RPBE": 0.061}, {"member": "a close-packed step of Au(100)", "note": "Its own record lists a doubt.", "r²SCAN+rVV10": 0.656, "PBEsol": 0.679, "RPBE": 0.601}, {"member": "an A step (with a square microfacet) of Au(111)", "note": "Its own record lists a doubt, and the adatom is only metastable on the surface.", "r²SCAN+rVV10": 0.701, "PBEsol": 0.718, "RPBE": 0.687}], "agreement": {"margin": 0.02, "all methods": {"on_each_member's_sign": {"agree": 3, "disagree": 0}, "on_each_pair's_order": {"agree": 3, "disagree": 0}}, "PBEsol against r²SCAN+rVV10": {"on_each_member's_sign": {"agree": 3, "disagree": 0}, "on_each_pair's_order": {"agree": 3, "disagree": 0}, "mean_difference": 0.023, "mean_absolute_difference_as_percent_of_the_mean_size": 4.5, "mean_absolute_difference_in_changes_between_members_as_percent_of_their_mean_size": 2.3}, "RPBE against r²SCAN+rVV10": {"on_each_member's_sign": {"agree": 3, "disagree": 0}, "on_each_pair's_order": {"agree": 3, "disagree": 0}, "mean_difference": -0.0643, "mean_absolute_difference_as_percent_of_the_mean_size": 12.5, "mean_absolute_difference_in_changes_between_members_as_percent_of_their_mean_size": 21.3}}}, {"quantity": "Ehrlich–Schwoebel barrier, by a hop, in eV", "methods_and_checks": ["Plane-wave PAW in the DFT code. Sites and paths were searched on a learned potential that was corrected to each member's first method, and were converged in every semilocal one, while any hybrid's values are single points. The steps lie only four to six rows apart, and wider terraces weren't tried. That, the slab's thinness and its k-mesh can each move a small value by a large part of itself. An Ehrlich–Schwoebel barrier is the descent's saddle less that of the terrace's hop. Against 5 measured barriers along steps, r²SCAN+rVV10's median error is 35% (0.27 eV), and against 10 measured Ehrlich–Schwoebel barriers it is 0.15 eV (120% of their mean size), with 0.68 eV the worst. PBEsol's are 39% and 136%, and RPBE's 30% and 98%. Always guessing the median measured value would err by 18% and 0.05 eV (44%), so both miss our marks. It was noticed afterwards that one measured descent probably counts from a trap at the step's brink. Counted so, r²SCAN+rVV10's median error falls to 0.10 eV (85%), which still misses. Real steps have kinks, at which descent can be easier."], "members": [{"member": "a B step (with a triangular microfacet) of Au(111)", "note": "Its own record lists a doubt, and the adatom is only metastable on the surface.", "r²SCAN+rVV10": 0.11, "PBEsol": 0.131}, {"member": "a close-packed step of Au(100)", "note": "Its own record lists a doubt.", "r²SCAN+rVV10": 0.105, "PBEsol": 0.119, "RPBE": 0.067}, {"member": "an A step (with a square microfacet) of Au(111)", "note": "Its own record lists a doubt, and the adatom is only metastable on the surface.", "r²SCAN+rVV10": 0.059, "PBEsol": 0.106, "RPBE": 0.06}], "agreement": {"margin": 0.02, "all methods": {"on_each_member's_sign": {"agree": 3, "disagree": 0}, "on_each_pair's_order": {"agree": 1, "disagree": 0, "too_close_to_tell": 2}}, "PBEsol against r²SCAN+rVV10": {"on_each_member's_sign": {"agree": 3, "disagree": 0}, "on_each_pair's_order": {"agree": 1, "disagree": 0, "too_close_to_tell": 2}, "mean_difference": 0.0273, "mean_absolute_difference_as_percent_of_the_mean_size": 29.9, "mean_absolute_difference_in_changes_between_members_as_percent_of_their_mean_size": 64.7}, "RPBE against r²SCAN+rVV10": {"on_each_member's_sign": {"agree": 2, "disagree": 0}, "on_each_pair's_order": {"agree": 0, "disagree": 0, "too_close_to_tell": 1}, "mean_difference": -0.0185, "mean_absolute_difference_as_percent_of_the_mean_size": 23.8, "mean_absolute_difference_in_changes_between_members_as_percent_of_their_mean_size": 84.8}}}, {"quantity": "Ehrlich–Schwoebel barrier, by exchange, in eV", "methods_and_checks": ["Plane-wave PAW in the DFT code. Sites and paths were searched on a learned potential that was corrected to each member's first method, and were converged in every semilocal one, while any hybrid's values are single points. The steps lie only four to six rows apart, and wider terraces weren't tried. That, the slab's thinness and its k-mesh can each move a small value by a large part of itself. An Ehrlich–Schwoebel barrier is the descent's saddle less that of the terrace's hop. Against 5 measured barriers along steps, r²SCAN+rVV10's median error is 35% (0.27 eV), and against 10 measured Ehrlich–Schwoebel barriers it is 0.15 eV (120% of their mean size), with 0.68 eV the worst. PBEsol's are 39% and 136%, and RPBE's 30% and 98%. Always guessing the median measured value would err by 18% and 0.05 eV (44%), so both miss our marks. It was noticed afterwards that one measured descent probably counts from a trap at the step's brink. Counted so, r²SCAN+rVV10's median error falls to 0.10 eV (85%), which still misses. Real steps have kinks, at which descent can be easier."], "members": [{"member": "a B step (with a triangular microfacet) of Au(111)", "note": "Its own record lists a doubt, and the adatom is only metastable on the surface.", "r²SCAN+rVV10": -0.139, "PBEsol": -0.144}, {"member": "a close-packed step of Au(100)", "note": "Its own record lists a doubt.", "r²SCAN+rVV10": -0.524, "PBEsol": -0.585}], "agreement": {"margin": 0.02, "PBEsol against r²SCAN+rVV10": {"on_each_member's_sign": {"agree": 2, "disagree": 0}, "on_each_pair's_order": {"agree": 1, "disagree": 0}, "mean_difference": -0.033, "mean_absolute_difference_as_percent_of_the_mean_size": 10.0, "mean_absolute_difference_in_changes_between_members_as_percent_of_their_mean_size": 14.5}}}, {"quantity": "energy at the step's foot, from the terrace, in eV", "methods_and_checks": ["Plane-wave PAW in the DFT code. Sites and paths were searched on a learned potential that was corrected to each member's first method, and were converged in every semilocal one, while any hybrid's values are single points. The steps lie only four to six rows apart, and wider terraces weren't tried. That, the slab's thinness and its k-mesh can each move a small value by a large part of itself. It is negative where the step's foot binds the adatom more strongly than the terrace does. It wasn't checked against measurements."], "members": [{"member": "a B step (with a triangular microfacet) of Au(111)", "note": "Its own record lists a doubt, and the adatom is only metastable on the surface.", "r²SCAN+rVV10": -0.715, "PBEsol": -0.76, "RPBE": -0.527}, {"member": "a close-packed step of Au(100)", "note": "Its own record lists a doubt.", "r²SCAN+rVV10": -0.079, "PBEsol": -0.092, "RPBE": -0.038}, {"member": "an A step (with a square microfacet) of Au(111)", "note": "Its own record lists a doubt, and the adatom is only metastable on the surface.", "r²SCAN+rVV10": -0.97, "PBEsol": -0.955, "RPBE": -0.863}], "agreement": {"margin": 0.02, "all methods": {"on_each_member's_sign": {"agree": 3, "disagree": 0}, "on_each_pair's_order": {"agree": 3, "disagree": 0}}, "PBEsol against r²SCAN+rVV10": {"on_each_member's_sign": {"agree": 3, "disagree": 0}, "on_each_pair's_order": {"agree": 3, "disagree": 0}, "mean_difference": -0.0143, "mean_absolute_difference_as_percent_of_the_mean_size": 4.1, "mean_absolute_difference_in_changes_between_members_as_percent_of_their_mean_size": 6.7}, "RPBE against r²SCAN+rVV10": {"on_each_member's_sign": {"agree": 3, "disagree": 0}, "on_each_pair's_order": {"agree": 3, "disagree": 0}, "mean_difference": 0.112, "mean_absolute_difference_as_percent_of_the_mean_size": 19.0, "mean_absolute_difference_in_changes_between_members_as_percent_of_their_mean_size": 16.5}}}, {"quantity": "adsorption energy at the step's foot, in eV", "methods_and_checks": ["Plane-wave PAW in the DFT code. Sites and paths were searched on a learned potential that was corrected to each member's first method, and were converged in every semilocal one, while any hybrid's values are single points. The steps lie only four to six rows apart, and wider terraces weren't tried. That, the slab's thinness and its k-mesh can each move a small value by a large part of itself. An adsorption energy is from the clean slab and the free atom, and is negative where the atom binds. Against 26 measured adsorption energies of metal atoms, nearly all on metals, r²SCAN+rVV10's median error is 26% (0.53 eV; always guessing the measured median gives 15%), and it binds too strongly in 21. That misses our mark of 10%."], "members": [{"member": "a B step (with a triangular microfacet) of Au(111)", "note": "Its own record lists a doubt, and the adatom is only metastable on the surface.", "r²SCAN+rVV10": -4.475, "PBEsol": -4.644, "RPBE": -3.641}, {"member": "a close-packed step of Au(100)", "note": "Its own record lists a doubt.", "r²SCAN+rVV10": -4.595, "PBEsol": -4.728, "RPBE": -3.826}, {"member": "an A step (with a square microfacet) of Au(111)", "note": "Its own record lists a doubt, and the adatom is only metastable on the surface.", "r²SCAN+rVV10": -4.574, "PBEsol": -4.684, "RPBE": -3.824}], "agreement": {"margin": 0.02, "all methods": {"on_each_member's_sign": {"agree": 3, "disagree": 0}, "on_each_pair's_order": {"agree": 2, "disagree": 0, "too_close_to_tell": 1}}, "PBEsol against r²SCAN+rVV10": {"on_each_member's_sign": {"agree": 3, "disagree": 0}, "on_each_pair's_order": {"agree": 3, "disagree": 0}, "mean_difference": -0.137, "mean_absolute_difference_as_percent_of_the_mean_size": 3.0, "mean_absolute_difference_in_changes_between_members_as_percent_of_their_mean_size": 49.2}, "RPBE against r²SCAN+rVV10": {"on_each_member's_sign": {"agree": 3, "disagree": 0}, "on_each_pair's_order": {"agree": 2, "disagree": 0, "too_close_to_tell": 1}, "mean_difference": 0.784, "mean_absolute_difference_as_percent_of_the_mean_size": 17.2, "mean_absolute_difference_in_changes_between_members_as_percent_of_their_mean_size": 70.0}}}]}